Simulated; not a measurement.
{"formula": "BaNi2Sn", "space_group": "R-3m", "property": "plasma frequency and Fermi velocity", "method": {"name": "r²SCAN", "program": "The DFT code and BoltzTraP2 26.3.1", "known_error": "In our tests on 28 metals, its plasma frequencies missed the measured ones by 13% in the median and were mostly too high, most of all in the magnets Fe and FeSn, at 1.7 and 2.6 times the measured."}, "notes": ["BoltzTraP2 interpolated the bands from 638 irreducible k-points. The sums over the Fermi surface are at 300 K, without spin–orbit coupling. The plasma frequency is Drude's, unscreened. All electrons are taken to have one mean free path λ, which isn't calculated. Correlations that make electrons heavier are left out."], "values": {"plasma_frequency_eV": 4.67, "rms_fermi_velocity_1e5_m_per_s": 5.21, "resistivity_times_mean_free_path_1e-16_ohm_m2": 12.9, "lowest_plasma_frequency_eV": 1.38, "highest_plasma_frequency_eV": 5.64, "resistivity_times_mean_free_path_along_best_axis_1e-16_ohm_m2": 8.94, "resistivity_times_mean_free_path_along_worst_axis_1e-16_ohm_m2": 103}, "structure": {"cell": {"a": 4.387, "c": 16.726}, "sites": [["Ba", "3a", 0, 0, 0], ["Ni", "6c", 0, 0, 0.1847], ["Sn", "3b", 0, 0, 0.5]], "relaxed_in": "r²SCAN", "starting_structure": "a calculated one from the Alexandria database"}, "ground_state": {"method": "r²SCAN", "program": "dft", "energy_above_hull_meV_per_atom": 122, "magnetic_order": "none"}, "notes_on_the_results": {"notes": ["The plasma frequency is 5.64 eV in the ab plane and 1.38 along c, with a root mean square of 4.67. On their own k-mesh, these sums have 0.72 states per eV and atom at the Fermi level.", "The resistivity times λ is 8.94 × 10⁻¹⁶ Ω m² in the ab plane and 103 along c, with a harmonic mean of 12.9."]}, "run_times": {"this_property": ["r²SCAN single point with band energies, 4 runs (4 atoms, 675 k-points): from 10 s (bands at 98 k-points) to 20 s (bands at 320 k-points) on 4 vCPUs (AMD EPYC), summing to 68 s.", "r²SCAN single point with band energies (4 atoms, 675 k-points, bands at 638 k-points): 7 s on 16 vCPUs (AMD EPYC).", "BoltzTraP2, band interpolation and Boltzmann transport, 3 runs (4 atoms, 4 bands): from 7 s (98 irreducible k-points) to 8 s (638 irreducible k-points) on 4 vCPUs (AMD EPYC), summing to 23 s.", "Together these used 7.9 vCPU-minutes."]}}